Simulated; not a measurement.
{"formula": "Hg2SnF6", "space_group": "P-1", "property": "refractive index and optical absorption", "method": {"name": "r²SCAN+rVV10 by independent particles, moved to HSE06's gap, without excitons, local fields, phonons or spin–orbit coupling", "program": "dft", "known_error": "In our tests on 54 crystals with direct gaps over 1.2 eV, it missed the refractive index measured below the gap by 3% on average, while Abbe numbers were about a quarter too high, and absorption near the edge was often only half the measured."}, "notes": ["Local fields would lower the index and the absorption most for light polarised perpendicular to its chains. If p, d or f levels of Hg form a band edge, spin–orbit coupling mixes them, which can shrink the spread between polarisations.", "The onsets share the error of HSE06's gap. In our tests on 31 oxides and halides of Zn, Cd, Ga, In, Ge, Sn or Sb, HSE06's gap was nearly always narrower than the measured one, by 0.55 eV on average.", "Coordinates of k are in the reciprocal axes of the conventional cell.", "The remaining notes are on the crystal's structure and ground state.", "The gap of a halide in r²SCAN+rVV10 is typically 25 to 35% too narrow, by our tests."], "caution": "The crystal's structure or ground state is in some doubt; see the notes after the results.", "values": {"refractive_index_at_long_wavelengths": 1.81, "electronic_permittivity": 3.27, "refractive_index_at_589_nm": 1.87, "refractive_index_at_589_nm_by_polarisation": {"at 23° from c": 1.73, "at 37° from a": 1.77, "at 28° from b": 2.09}, "birefringence_at_long_wavelengths": 0.282, "birefringence_at_589_nm": 0.361, "abbe_number": 16, "onset_of_direct_absorption_at_1_per_μm_eV": 3.84, "onset_above_band_gap_eV": 0.45, "onset_of_direct_absorption_at_10_per_μm_eV": 3.96, "direct_absorption_at_589_nm_per_μm": 0, "efficiency_of_an_ideal_solar_cell_0.5_μm_thick_by_direct_absorption_percent": 0.2}, "structure": {"cell": {"a": 5.176, "b": 5.853, "c": 4.986, "alpha": 79.82, "beta": 95.21, "gamma": 77.13}, "sites": [["Hg", "2i", 0.3824, 0.3493, 0.4277], ["Sn", "1a", 0, 0, 0], ["F", "2i", 0.0568, 0.3013, 0.796], ["F", "2i", 0.1924, 0.062, 0.3402], ["F", "2i", 0.3443, 0.8214, 0.9292]], "relaxed_in": "r²SCAN+rVV10", "starting_structure": "a guess, made by putting other elements into another crystal's structure, and relaxing or resizing it with learned potentials"}, "ground_state": {"method": "r²SCAN+rVV10", "program": "dft", "energy_above_hull_meV_per_atom": 0, "magnetic_order": "none"}, "notes_on_the_results": {"notes": ["Every transition is moved up by 0.75 eV, which makes the least direct gap 3.84 eV, as in HSE06. The band gap in HSE06 is 3.39 eV, and without phonons nothing is absorbed between the two.", "The transition across r²SCAN+rVV10's least direct gap, at the zone-boundary point k = (0, 0.5, 0), is allowed: its Kane energy 2|p|²/m is 2.82 eV, as a mean over polarisations.", "Some polarisation reaches 1 per μm at 3.84 eV, and at 4.15 eV all of them do, a spread of 0.31 eV. The first polarisation lies at 5° from b and the last at 20° from c, 86° apart.", "Up to 11 eV, the mean ε₂, smoothed by 0.1 eV, has peaks of 5.1 at 4.4 eV and 3.2 at 7.4 eV.", "The remaining notes are on the crystal's structure and ground state.", "The crystal's relaxation moved far from the starting structure."]}, "run_times": {"this_property": ["HSE06 single point with band energies (9 atoms, 75 k-points, bands at 9 k-points): 18 s on 16 vCPUs (AMD EPYC).", "r²SCAN+rVV10 single point with independent-particle optics (9 atoms, 120 k-points, 60-point k-mesh for the optics, 79 bands, k·p interpolation between the k-points): 42 s on 4 vCPUs (AMD EPYC).", "r²SCAN+rVV10 single point with independent-particle optics (9 atoms, 120 k-points, 1 k-point for the optics, 16 empty bands): 25 s on 4 vCPUs (AMD EPYC).", "Together these used 9.3 vCPU-minutes."]}}